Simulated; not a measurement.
{"formula": "C9H13NO3", "space_group": "P-1", "property": "Bader charges", "method": {"name": "r²SCAN+rVV10, with Bader's analysis of the density", "program": "our DFT code", "known_error": "In our tests on over 100 crystals, our DFT code's and VASP's mean charges of an element differed by 0.01 e in the median, and by about 0.3 e at most, in perchlorates, where our DFT code's match a calculation with all the electrons."}, "notes": ["Sites are numbered by element in the order of the structure's list, and are given only where an element's atoms differ by 0.05 e or more.", "A Bader charge is not an oxidation state: in a salt it's usually smaller, and in an alloy it also counts how the atoms share the space.", "Our own script averages the atoms' charges, and gives any maximum of the density on a bond between two like atoms of a non-metal or metalloid to those atoms.", "The remaining notes are on the crystal's structure and ground state.", "In a crystal of molecules, the gap in r²SCAN+rVV10 was typically 35 to 45% narrower than by G₀W₀ in our tests."], "structure": {"cell": {"a": 6.986, "b": 7.34, "c": 8.619, "alpha": 80.93, "beta": 77.67, "gamma": 69.2}, "sites": [["C", "2i", 0.0416, 0.0589, 0.3003], ["C", "2i", 0.0934, 0.3322, 0.8095], ["C", "2i", 0.1449, 0.6017, 0.1761], ["C", "2i", 0.1811, 0.7995, 0.134], ["C", "2i", 0.1776, 0.1376, 0.7313], ["C", "2i", 0.218, 0.4933, 0.33], ["C", "2i", 0.2691, 0.0362, 0.2454], ["C", "2i", 0.3655, 0.8365, 0.1761], ["C", "2i", 0.4472, 0.3791, 0.3071], ["H", "2i", 0.1326, 0.3058, 0.9292], ["H", "2i", 0.1357, 0.3889, 0.3786], ["H", "2i", 0.1601, 0.441, 0.7428], ["H", "2i", 0.1712, 0.8431, 0.0077], ["H", "2i", 0.1814, 0.5915, 0.4236], ["H", "2i", 0.2236, 0.5098, 0.078], ["H", "2i", 0.2238, 0.1571, 0.6021], ["H", "2i", 0.2817, 0.1582, 0.1571], ["H", "2i", 0.3097, 0.0307, 0.7803], ["H", "2i", 0.3368, 0.0452, 0.3458], ["H", "2i", 0.3293, 0.7639, 0.5815], ["H", "2i", 0.4347, 0.7262, 0.267], ["H", "2i", 0.4865, 0.8323, 0.0721], ["O", "2i", 0.0839, 0.8212, 0.6077], ["O", "2i", 0.4392, 0.6397, 0.822], ["O", "2i", 0.4862, 0.7045, 0.5568], ["N", "2i", -0.001, 0.0706, 0.7677]], "relaxed_in": "r²SCAN+rVV10", "starting_structure": "a measured one from the Crystallography Open Database"}, "values": {"mean_charges_e": {"C": 0.43, "H": 0.09, "O": -1.25, "N": -1.3}, "charges_of_unlike_sites_e": {"C1": 1.53, "C2": 0.01, "C3": 0.05, "C4": 0.34, "C5": 0.34, "C6": -0.04, "C7": -0.01, "C8": 0.02, "C9": 1.65, "H1": 0.0, "H2": 0.06, "H3": 0.05, "H4": 0.05, "H5": 0.07, "H6": 0.05, "H7": 0.05, "H8": 0.03, "H9": 0.04, "H10": 0.04, "H11": 0.65, "H12": 0.04, "H13": 0.02}, "mean_basin_volumes_Å3": {"C": 7.3, "H": 5.7, "O": 16.7, "N": 10.6}}, "ground_state": {"method": "r²SCAN+rVV10", "program": "our DFT code", "energy_above_hull_meV_per_atom": 120, "magnetic_order": "none"}, "notes_on_the_results": {"notes": ["The remaining notes are on the crystal's structure and ground state.", "Its volume ends 8% smaller than in the measured structure from which it began. The calculation leaves out thermal and zero-point expansion."]}, "run_times": {"this_property": ["Our DFT code, r²SCAN+rVV10 single point with Bader charges (52 atoms, 100 k-points): 29 s on 16 vCPUs (Intel Xeon)."]}}